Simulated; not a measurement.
{"title": "The residual resistivity of Rh (fcc) with Zn on sites of Rh, 5.8 for each 100 of all its sites", "composition, at.%": {"Rh": 94.2, "Zn": 5.8}, "the perfect crystal": "Rh (fcc), Fm-3m (225)", "series": ["The residual resistivity of Rh (fcc) with Zn on sites of Rh", "The residual resistivity of Rh (fcc) with defects, about 6 for each 100 of all the crystal's sites", "The residual resistivity of metals with Zn on sites of the host, about 6 for each 100 of all the crystal's sites"], "method": "The Kubo–Greenwood formula, summed by our own script on the levels and velocities of plane-wave PAW DFT in VASP 6.6.1, in r²SCAN, PBEsol and LDA, all on structures that PBEsol relaxed at 400 eV on 2×2×2 k-points. Each method has one self-consistent run on each cell, on 8 other inequivalent k-points, at 400 eV, with a Gaussian smearing of 0.1 eV and the PBE PAW datasets Zn and Rh. The runs have no spin, and no moments were tried. A periodic cell conducts perfectly by itself, so each one's conductivity, as a mean over directions, was summed with an added scattering rate η of 0.1 to 0.5 eV (a Lorentzian's half width), and fitted to 1/(ρ + aη) + cη. The result is the cells' mean ρ, and the extrapolation is our own. The atoms are at rest, so it leaves out phonons, as well as grain boundaries, surfaces, spin–orbit coupling and localisation beyond the cell.", "structures found by": "Three supercells of different shapes each had 208 Rh sites. In each, 12 random Rh atoms were replaced by Zn. Each cell was shaken and relaxed on the learned potential PET-MAD, and PBEsol then relaxed its atoms and its cell. The disorder is frozen in, and wasn't annealed. We didn't calculate whether the crystal would hold so much, or would hold it in this form, so a real film may instead have other defects, clusters or a second phase.", "our tests": "We compared about 680 of our results with about 3 defects for each 100 sites, in PBEsol, with the dilute limit by another method and program, which they needn't match exactly. In hosts with ample carriers, about 530 defects with no spin gave a median of 0.99 times that limit, with four fifths between 0.78 and 1.22 times, and all between 0.3 and 2.5. Another 70 weak scatterers, whose limit is under 5 µΩ·cm, gave 0.8 to 2.3 times, and 34 that were run with spin 0.2 to 1.9. In semimetals and other hosts with few carriers, 46 gave 0.1 to 3.3 times. That leaves out the cases that we call unresolved and ten whose guests lay in another place, and no larger amount was compared. The functionals share these errors, so their spread is no bound on them.", "lab check": "This method narrowly passed its lab check on crystals. r²SCAN (or PBEsol, for three with moments) was off by a factor of 1.32 on average, where our limit for passing is 1.35, against the measured residual resistivities of 21 crystals with 2 to 26% of vacancies or solutes. It gave 0.6 to 1.3 times the measured value, but 3.5 times for one nitride whose perfect crystal is unstable. It put in the right order all ten pairs that differ only in amount, and whose measured values differ by over 20%. None had interstitials or exchanged atoms, and none was of NiAl, TiN, Ru, Mo, Rh or Ir.", "results": {"r²SCAN": {"the residual resistivity, in µΩ·cm": 18.3, "the same from each cell alone, µΩ·cm": [18.2, 17.2, 19.5], "the same from η of 0.2 to 0.6 eV, µΩ·cm": 18.8, "the same for the perfect crystal, which should give zero, µΩ·cm": 0.3, "states at the Fermi level, per eV and atom": 1.2, "the perfect crystal's states there": 1.1}, "PBEsol": {"the residual resistivity, in µΩ·cm": 18.5, "the same from each cell alone, µΩ·cm": [18.2, 17.6, 19.6], "the same from η of 0.2 to 0.6 eV, µΩ·cm": 19.0, "the same for the perfect crystal, which should give zero, µΩ·cm": 0.3, "states at the Fermi level, per eV and atom": 1.2, "the perfect crystal's states there": 1.2}, "LDA": {"the residual resistivity, in µΩ·cm": 18.4, "the same from each cell alone, µΩ·cm": [18.1, 17.6, 19.5], "the same from η of 0.2 to 0.6 eV, µΩ·cm": 18.9, "the same for the perfect crystal, which should give zero, µΩ·cm": 0.3, "states at the Fermi level, per eV and atom": 1.2, "the perfect crystal's states there": 1.2}}, "the methods' range, as % of their mean": 1, "the resistivity over the number of defects for each 100 of all the sites, µΩ·cm": {"r²SCAN": 3.2, "PBEsol": 3.2, "LDA": 3.2}, "each element's rough share of the states at the Fermi level within the atoms' spheres, in r²SCAN, %": {"Rh": 100, "Zn": 0}, "the relaxed cells, in PBEsol": {"density, g/cm³": 12.4, "the perfect crystal's density, g/cm³": 12.7, "swelling over the perfect crystal with as many sites, % by volume (unsure by 0.5 points or more)": 0.0, "the largest principal strain of any cell against the perfect crystal, at equal volumes, % (unsure by up to 2 points)": 0.1, "rms move of the atoms from their sites, Å": 0.01, "shortest and typical distance from an atom of the first element to the nearest of the second, Å": {"Zn–Zn": [2.68, 3.41], "Zn–Rh": [2.64, 2.66], "Rh–Rh": [2.64, 2.65]}}, "the first cell": {"vectors, Å": [[3.778, -9.434, 9.439], [3.772, -7.549, -11.326], [13.212, 5.661, 0.005]], "atoms, Å": [["Zn", 16.98, -11.33, -1.88], ["Zn", 9.44, -7.55, -5.66], ["Zn", 11.33, -11.3, -0.01], ["Zn", 15.1, -7.55, 0.0], ["Zn", 13.23, -11.31, 1.9], ["Zn", 7.54, -3.78, -7.54], ["Zn", 5.65, -9.43, -3.77], ["Zn", 15.1, -0.01, -3.77], ["Zn", 15.1, 0.0, 0.0], ["Zn", 7.55, -1.89, -1.89], ["Zn", 7.55, -3.78, 3.77], ["Zn", 9.44, -3.76, 5.68], ["Rh", 16.97, -3.78, -9.43], ["Rh", 16.98, -5.67, -7.55], ["Rh", 17.0, -7.54, -5.66], ["Rh", 15.1, -11.32, -3.77], ["Rh", 16.99, -9.43, -3.78], ["Rh", 18.88, -7.55, -3.77], ["Rh", 15.09, -13.22, -1.88], ["Rh", 18.87, -9.43, -1.88], ["Rh", 11.32, -5.66, -9.43], ["Rh", 13.21, -3.78, -9.42], ["Rh", 15.1, -1.88, -9.43], ["Rh", 9.43, -9.44, -7.56], ["Rh", 11.32, -7.56, -7.56], ["Rh", 13.2, -5.67, -7.54], ["Rh", 15.1, -3.77, -7.55], ["Rh", 9.44, -11.32, -5.66], ["Rh", 11.32, -9.43, -5.66], ["Rh", 13.21, -7.56, -5.67], ["Rh", 15.1, -5.65, -5.65], ["Rh", 16.99, -3.78, -5.67], ["Rh", 9.45, -13.22, -3.78], ["Rh", 11.32, -11.32, -3.76], ["Rh", 13.22, -9.42, -3.76], ["Rh", 15.09, -7.56, -3.76], ["Rh", 16.99, -5.67, -3.77], ["Rh", 9.43, -15.09, -1.88], ["Rh", 11.32, -13.22, -1.88], ["Rh", 13.23, -11.32, -1.89], ["Rh", 15.1, -9.43, -1.88], ["Rh", 16.99, -7.55, -1.89], ["Rh", 15.1, -11.31, 0.0], ["Rh", 16.99, -9.43, 0.01], ["Rh", 18.87, -7.55, 0.01], ["Rh", 5.65, -7.55, -9.45], ["Rh", 7.54, -5.66, -9.44], ["Rh", 9.43, -3.77, -9.43], ["Rh", 5.67, -9.43, -7.54], ["Rh", 7.55, -7.53, -7.55], ["Rh", 9.44, -5.66, -7.55], ["Rh", 11.33, -3.79, -7.55], ["Rh", 13.19, -1.88, -7.55], ["Rh", 15.09, 0.0, -7.54], ["Rh", 5.66, -11.33, -5.67], ["Rh", 7.55, -9.44, -5.66], ["Rh", 11.32, -5.66, -5.65], ["Rh", 13.21, -3.78, -5.66], ["Rh", 15.09, -1.9, -5.66], ["Rh", 7.55, -11.32, -3.78], ["Rh", 9.43, -9.44, -3.77], ["Rh", 11.32, -7.55, -3.78], ["Rh", 13.21, -5.67, -3.77], ["Rh", 15.11, -3.77, -3.77], ["Rh", 7.55, -13.21, -1.89], ["Rh", 9.42, -11.33, -1.89], ["Rh", 11.32, -9.43, -1.9], ["Rh", 13.21, -7.54, -1.88], ["Rh", 15.11, -5.65, -1.89], ["Rh", 16.98, -3.77, -1.87], ["Rh", 7.55, -15.1, 0.0], ["Rh", 9.43, -13.21, 0.01], ["Rh", 13.22, -9.43, 0.01], ["Rh", 16.99, -5.66, 0.0], ["Rh", 15.11, -9.43, 1.9], ["Rh", 16.99, -7.54, 1.9], ["Rh", 3.77, -7.55, -7.54], ["Rh", 5.66, -5.67, -7.55], ["Rh", 5.66, -7.56, -5.68], ["Rh", 7.53, -5.67, -5.65], ["Rh", 9.43, -3.78, -5.66], ["Rh", 11.33, -1.89, -5.66], ["Rh", 13.21, 0.0, -5.66], ["Rh", 7.54, -7.55, -3.77], ["Rh", 9.44, -5.65, -3.77], ["Rh", 11.32, -3.78, -3.78], ["Rh", 13.21, -1.89, -3.77], ["Rh", 5.67, -11.32, -1.89], ["Rh", 7.56, -9.42, -1.88], ["Rh", 9.44, -7.54, -1.9], ["Rh", 11.33, -5.68, -1.89], ["Rh", 13.2, -3.78, -1.89], ["Rh", 15.09, -1.9, -1.89], ["Rh", 7.56, -11.32, 0.0], ["Rh", 9.43, -9.42, 0.0], ["Rh", 11.34, -7.56, 0.01], ["Rh", 13.21, -5.67, 0.0], ["Rh", 15.09, -3.77, 0.01], ["Rh", 7.56, -13.21, 1.89], ["Rh", 9.43, -11.32, 1.9], ["Rh", 11.32, -9.44, 1.89], ["Rh", 13.21, -7.56, 1.9], ["Rh", 15.1, -5.65, 1.89], ["Rh", 16.99, -3.77, 1.89], ["Rh", 13.22, -9.41, 3.8], ["Rh", 15.1, -7.55, 3.77], ["Rh", 16.99, -5.67, 3.77], ["Rh", 3.78, -5.67, -5.67], ["Rh", 5.65, -3.78, -5.66], ["Rh", 7.55, -1.88, -5.65], ["Rh", 3.77, -7.54, -3.77], ["Rh", 5.65, -5.67, -3.78], ["Rh", 7.54, -3.78, -3.79], ["Rh", 9.44, -1.89, -3.79], ["Rh", 11.32, 0.01, -3.78], ["Rh", 13.21, 1.89, -3.77], ["Rh", 5.65, -7.54, -1.88], ["Rh", 7.54, -5.65, -1.89], ["Rh", 9.44, -3.78, -1.89], ["Rh", 11.32, -1.88, -1.89], ["Rh", 13.19, 0.0, -1.88], ["Rh", 5.67, -9.44, 0.0], ["Rh", 7.54, -7.55, -0.01], ["Rh", 9.45, -5.66, 0.0], ["Rh", 11.33, -3.78, 0.0], ["Rh", 13.21, -1.89, 0.0], ["Rh", 5.67, -11.32, 1.89], ["Rh", 7.55, -9.43, 1.89], ["Rh", 9.44, -7.55, 1.89], ["Rh", 11.32, -5.67, 1.9], ["Rh", 13.22, -3.78, 1.89], ["Rh", 15.1, -1.89, 1.9], ["Rh", 7.56, -11.33, 3.78], ["Rh", 9.44, -9.43, 3.78], ["Rh", 11.32, -7.54, 3.78], ["Rh", 13.21, -5.66, 3.78], ["Rh", 15.1, -3.77, 3.79], ["Rh", 13.22, -7.55, 5.67], ["Rh", 15.1, -5.65, 5.66], ["Rh", 17.0, -3.77, 5.67], ["Rh", 1.89, -3.77, -5.66], ["Rh", 3.77, -3.78, -3.78], ["Rh", 5.65, -1.88, -3.77], ["Rh", 7.54, 0.0, -3.77], ["Rh", 3.78, -5.66, -1.88], ["Rh", 5.65, -3.78, -1.89], ["Rh", 9.45, 0.0, -1.88], ["Rh", 11.33, 1.9, -1.88], ["Rh", 13.2, 3.77, -1.89], ["Rh", 3.78, -7.56, -0.01], ["Rh", 5.66, -5.66, 0.01], ["Rh", 7.55, -3.78, 0.02], ["Rh", 9.45, -1.9, 0.0], ["Rh", 11.33, 0.0, 0.01], ["Rh", 13.21, 1.89, 0.0], ["Rh", 5.67, -7.56, 1.89], ["Rh", 7.55, -5.67, 1.88], ["Rh", 9.44, -3.78, 1.89], ["Rh", 11.33, -1.89, 1.9], ["Rh", 13.21, 0.0, 1.9], ["Rh", 5.65, -9.44, 3.78], ["Rh", 7.55, -7.53, 3.77], ["Rh", 9.44, -5.66, 3.78], ["Rh", 11.33, -3.77, 3.77], ["Rh", 13.2, -1.89, 3.78], ["Rh", 15.1, 0.0, 3.76], ["Rh", 5.68, -11.32, 5.66], ["Rh", 7.55, -9.42, 5.67], ["Rh", 9.44, -7.53, 5.66], ["Rh", 11.33, -5.67, 5.67], ["Rh", 13.2, -3.78, 5.68], ["Rh", 15.1, -1.89, 5.66], ["Rh", 11.33, -7.56, 7.55], ["Rh", 13.21, -5.67, 7.55], ["Rh", 15.1, -3.77, 7.55], ["Rh", 1.9, -3.75, -1.89], ["Rh", 3.79, -1.88, -1.88], ["Rh", 5.65, 0.02, -1.88], ["Rh", 3.77, -3.77, -0.01], ["Rh", 5.66, -1.89, 0.0], ["Rh", 7.55, 0.0, 0.0], ["Rh", 9.44, 1.89, 0.01], ["Rh", 11.32, 3.78, 0.0], ["Rh", 3.78, -5.66, 1.89], ["Rh", 5.65, -3.78, 1.87], ["Rh", 7.55, -1.89, 1.88], ["Rh", 9.45, 0.0, 1.87], ["Rh", 11.33, 1.89, 1.89], ["Rh", 3.78, -7.55, 3.77], ["Rh", 5.66, -5.66, 3.78], ["Rh", 9.43, -1.87, 3.77], ["Rh", 11.32, 0.01, 3.78], ["Rh", 5.66, -7.55, 5.66], ["Rh", 7.55, -5.66, 5.66], ["Rh", 11.33, -1.87, 5.67], ["Rh", 5.66, -9.44, 7.55], ["Rh", 7.54, -7.54, 7.55], ["Rh", 9.45, -5.67, 7.56], ["Rh", 1.88, -1.89, 0.0], ["Rh", 3.78, 0.01, 0.0], ["Rh", 5.66, 1.89, 0.01], ["Rh", 1.89, -3.77, 1.89], ["Rh", 3.77, -1.88, 1.89], ["Rh", 5.66, 0.01, 1.89], ["Rh", 3.79, -3.78, 3.78], ["Rh", 3.77, -5.66, 5.67], ["Rh", 3.78, -7.55, 7.55], ["Rh", 20.76, -11.32, -1.88]]}, "run_times": ["relaxations with the learned potential PET-MAD, and not DFT, 4 runs (208 atoms): 19 to 39 s each on 4 vCPUs (AMD EPYC, Intel Xeon).", "PBEsol relaxation, in VASP, 4 runs (208 atoms): 1,520 to 3,321 s each on 32 vCPUs (AMD EPYC, Intel Xeon).", "r²SCAN single point with optical matrix elements, in VASP, 6 runs (208 atoms): 2,583 to 6,746 s each on 32 vCPUs (AMD EPYC, Intel Xeon).", "PBEsol single point with optical matrix elements, in VASP, 6 runs (208 atoms): 1,540 to 5,656 s each on 32 vCPUs (AMD EPYC, Intel Xeon).", "LDA single point with optical matrix elements, in VASP, 6 runs (208 atoms): 1,987 to 7,468 s each on 32 vCPUs (AMD EPYC, Intel Xeon)."]}